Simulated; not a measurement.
{"formula": "SrCaZnGa", "space_group": "Amm2", "property": "plasma frequency and Fermi velocity", "method": {"name": "r²SCAN", "program": "The DFT code and BoltzTraP2 26.3.1", "known_error": "In our tests on 28 metals, its plasma frequencies missed the measured ones by 13% in the median and were mostly too high, most of all in the magnets Fe and FeSn, at 1.7 and 2.6 times the measured."}, "notes": ["BoltzTraP2 interpolated the bands from 318 irreducible k-points. The sums over the Fermi surface are at 300 K, without spin–orbit coupling. The plasma frequency is Drude's, unscreened. All electrons are taken to have one mean free path λ, which isn't calculated. Correlations that make electrons heavier are left out."], "structure": {"cell": {"a": 4.545, "b": 4.162, "c": 12.028}, "sites": [["Sr", "2a", 0, 0, 0], ["Ca", "2b", 0.5, 0, 0.2876], ["Zn", "2b", 0.5, 0, 0.5982], ["Ga", "2a", 0, 0, 0.7144]], "relaxed_in": "r²SCAN", "starting_structure": "a calculated one from the Alexandria database"}, "values": {"plasma_frequency_eV": 3.28, "rms_fermi_velocity_1e5_m_per_s": 3.89, "resistivity_times_mean_free_path_1e-16_ohm_m2": 20.2, "lowest_plasma_frequency_eV": 2.13, "highest_plasma_frequency_eV": 4.38, "resistivity_times_mean_free_path_along_best_axis_1e-16_ohm_m2": 12.9, "resistivity_times_mean_free_path_along_worst_axis_1e-16_ohm_m2": 40.9}, "ground_state": {"method": "r²SCAN", "program": "dft", "energy_above_hull_meV_per_atom": 48, "magnetic_order": "none"}, "notes_on_the_results": {"notes": ["The plasma frequency is 4.38 eV along b, 2.92 along a and 2.13 along c, with a root mean square of 3.28. On their own k-mesh, these sums have 0.77 states per eV and atom at the Fermi level.", "The resistivity times λ is 12.9 × 10⁻¹⁶ Ω m² along b, 21.8 along a and 40.9 along c, with a harmonic mean of 20.2."]}, "run_times": {"this_property": ["r²SCAN single point with band energies, 3 runs (4 atoms, 420 k-points): from 30 s (bands at 122 k-points) to 39 s (bands at 320 k-points) on 4 vCPUs (Intel Xeon), summing to 1.7 min.", "BoltzTraP2, band interpolation and Boltzmann transport, 2 runs (4 atoms, 4 bands): 4 s (318 irreducible k-points) and 5 s (122 irreducible k-points) on 4 vCPUs (Intel Xeon).", "Together these used 7.3 vCPU-minutes."]}}